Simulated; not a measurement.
{"material": "amorphous In₁₉Te₈₁", "nominal_atomic_percent": {"In": 19.0, "Te": 81.0}, "how_its_cells_were_made": "A learned potential (a NEP) cooled 6 melts of about 100 atoms (starting temperature 1200 K) at 0.7 K/ps, under 0.3 GPa, and another, PET-MAD, annealed them. VASP, in r²SCAN+rVV10 without spin, then relaxed each glass's atoms and volume at 0 K. The melts were cooled under a load, which was chosen to bring six trial glasses near their measured densities. So fast a quench leaves more disorder than a real glass has, and the composition may really crystallise or unmix.", "cell": "Number 5 of 6. One cell's values scatter about the glass's.", "atoms_in_the_cell": {"In": 20, "Te": 83}, "structure": {"method": "A learned potential's quench, last relaxed in r²SCAN+rVV10 by our DFT code.", "cubic_cell_side_angstrom": 15.441, "positions_angstrom": {"In": [[8.34, 4.81, 3.74], [7.95, 11.82, 2.32], [8.22, 3.75, 14.76], [1.61, 1.47, 14.37], [0.69, 5.13, 13.63], [9.99, 1.35, 6.31], [11.0, 2.67, 2.13], [2.86, 2.56, 5.84], [6.78, 14.01, 9.28], [5.08, 5.51, 7.47], [6.07, 8.19, 1.18], [3.52, 11.37, 9.76], [1.21, 0.24, 2.97], [1.05, 3.95, 9.32], [4.52, 1.08, 1.31], [12.61, 3.29, 12.92], [8.8, 8.71, 4.35], [3.28, 8.92, 14.0], [12.13, 11.2, 3.75], [3.21, 13.95, 6.4]], "Te": [[2.49, 6.35, 15.42], [9.07, 11.53, 13.91], [1.3, 6.86, 9.63], [12.34, 8.77, 9.27], [14.88, 11.92, 4.06], [3.49, 7.3, 11.34], [10.51, 1.61, 11.72], [0.86, 10.52, 10.39], [0.57, 10.04, 14.57], [10.08, 9.54, 12.22], [13.08, 2.73, 3.98], [13.79, 12.01, 10.31], [10.49, 13.1, 2.31], [14.62, 0.78, 13.05], [8.97, 13.04, 6.27], [13.74, 4.44, 10.51], [14.07, 15.25, 1.93], [14.37, 8.57, 5.5], [3.92, 15.31, 14.09], [1.46, 4.85, 4.95], [10.99, 5.76, 12.94], [3.87, 14.14, 9.15], [0.44, 7.73, 1.39], [11.53, 0.8, 0.1], [8.72, 1.99, 3.65], [11.61, 11.59, 15.35], [3.4, 13.9, 2.5], [1.09, 0.32, 5.88], [5.78, 1.48, 11.85], [1.73, 13.8, 15.37], [12.24, 9.14, 1.81], [12.72, 9.74, 13.23], [9.01, 1.02, 14.33], [10.41, 6.43, 5.09], [13.81, 6.93, 7.71], [7.06, 10.56, 11.5], [7.23, 14.56, 11.94], [3.71, 3.08, 8.47], [1.35, 12.1, 12.84], [10.48, 10.43, 5.91], [8.67, 9.15, 1.55], [1.95, 2.59, 1.49], [2.34, 3.39, 12.21], [2.79, 6.86, 6.36], [11.96, 14.69, 11.95], [7.33, 3.08, 10.24], [7.31, 15.36, 1.38], [10.5, 3.57, 7.89], [13.14, 7.03, 14.48], [7.43, 0.17, 7.06], [12.25, 0.28, 4.97], [0.74, 0.36, 10.75], [5.62, 3.8, 0.32], [14.87, 3.63, 6.94], [4.6, 5.24, 13.3], [8.3, 4.93, 12.14], [6.1, 8.07, 4.95], [9.88, 5.11, 1.15], [2.45, 8.62, 3.08], [2.72, 11.16, 5.9], [4.37, 11.43, 12.48], [4.44, 9.55, 7.83], [12.87, 2.29, 8.72], [14.9, 6.97, 11.94], [14.71, 12.64, 1.2], [6.09, 7.7, 13.83], [6.1, 7.49, 9.35], [12.73, 6.79, 3.5], [14.61, 14.3, 9.02], [14.07, 4.11, 15.24], [0.09, 10.89, 6.89], [7.8, 11.45, 8.86], [6.43, 12.99, 0.26], [4.04, 10.16, 1.37], [5.39, 14.58, 4.59], [10.57, 12.91, 10.3], [5.0, 2.05, 4.13], [11.22, 14.13, 7.86], [5.78, 6.04, 3.01], [8.44, 7.66, 7.78], [10.3, 7.01, 9.77], [6.53, 11.77, 4.77], [7.25, 4.13, 6.41]]}}, "density": {"method": "The volume that VASP's r²SCAN+rVV10 gave after the learned potential's quench.", "known_error": "It was about 4% under the measured density in 32 chalcogenide glasses and films.", "g_per_cm3": 5.81}, "thermal_conductivity": {"method": "Calculated by the harmonic theory of Allen and Feldman, in r²SCAN+rVV10 without spin, by our plane-wave PAW DFT code. That relaxed the cell's atoms again at its volume, to 0.003 eV/Å, and found its force constants by perturbation theory, at 300 eV and Γ. They were interpolated to 4×4×4 wavevectors, with the long-ranged forces of the Born charges. A mode's diffusivity sums its couplings to the others by the heat flux, and we gave that sum's delta function a Gaussian's standard deviation of 0.26 meV, which is four spacings of the lower half of the modes. The modes have Bose–Einstein statistics, and the structure is frozen at every temperature. Anharmonicity, the long free paths of sound waves, any electrons' heat and a film's interfaces are left out.", "known_error": "It usually reads low, and it failed its check on changes. For about 35 chalcogenide glasses and films at room temperature, it gave a median of about 0.75 of the measured value, and 0.6 to 1.15 for eight in ten. Most bulk selenides read about 0.7, as did Ge₂Sb₂Te₅, the best-measured film, while one laboratory's films and two Te-rich glasses mostly read high. It followed the changes among bulk Ge–Ga–Se glasses, but among like tellurides it did worse than assuming none. Other temperatures are unchecked, and many such glasses soften or crystallise below 600 K.", "at_300_k_w_per_m_k": 0.14, "along_x_y_and_z_at_300_k_w_per_m_k": [0.149, 0.125, 0.146], "by_temperature_w_per_m_k": {"100 K": 0.131, "150 K": 0.137, "200 K": 0.139, "250 K": 0.139, "300 K": 0.14, "400 K": 0.141, "500 K": 0.141, "600 K": 0.141}}, "dielectric_response": {"method": "Perturbation theory in r²SCAN+rVV10 by our DFT code, on one shifted k-point, with the ions' part from the harmonic modes at Γ. One soft mode can dominate that part in a cell.", "known_error": "These weren't checked against measurements, and defect levels in a quenched cell's gap can inflate them. In 99 chalcogenide cells the electronic constant was a median 6% above that of a method in VASP, and the static one 9%. In this cell, the program warned that the k-points may be too few for this response.", "electronic_dielectric_constant": 17.2, "static_dielectric_constant": 42.6, "mean_born_charges_e": {"In": 2.99, "Te": -0.72}}, "run_times": ["r²SCAN+rVV10 relaxation, perturbation theory with a field and Allen–Feldman sums in our DFT code (103 atoms): 3,492 s on 16 vCPUs (AMD EPYC)."]}